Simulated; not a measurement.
{"series": "The ions of Sc(MeCp)ₙ, in the gas", "what_changes": "the number of MeCp ligands, n", "about": "These values are gathered from the members' own records, and the series may have further members that aren't given here. A pair of members is compared in the methods that have both. The methods disagree on it if two put it in opposite orders, each by more than any stated margin, and it's otherwise too close to tell if one is within that margin. Signs are counted likewise. A percentage is null where the mean size is within the margin. Agreement between methods doesn't show that they're right.", "quantities": [{"quantity": "the vertical ionisation energy, in eV", "methods_and_checks": ["Single points in PySCF, in a triple-zeta basis with diffuse functions (quadruple zeta for CCSD(T)), on ωB97X-D3(BJ) structures, with a shared spin–orbit shift and, unless the value is vertical, zero-point energy. A member may never have been made. The check that follows covers only the members that are marked as within it. On 24 measured vertical ionisation energies of transition metals' compounds (d⁰ and d¹⁰ halides and oxides, metallocenes and two carbonyls), ωB97M-V is off by a mean of 0.22 eV (2.3%), which passes the limit of 5% that was set beforehand, as do its trends."], "members": [{"member": "Sc(MeCp)", "ωB97M-V": 5.29, "PBE0-D3(BJ)": 5.42, "r²SCAN-D4": 5.44, "B2GP-PLYP-D3(BJ)": 5.41, "CCSD(T)": 5.5}, {"member": "Sc(MeCp)2", "ωB97M-V": 5.05, "PBE0-D3(BJ)": 5.04, "r²SCAN-D4": 5.08, "B2GP-PLYP-D3(BJ)": 4.88}, {"member": "Sc(MeCp)3", "ωB97M-V": 6.77, "PBE0-D3(BJ)": 6.45, "r²SCAN-D4": 6.32, "B2GP-PLYP-D3(BJ)": 6.54}], "agreement": {"margin": 0.05, "all methods": {"on_each_member's_sign": {"agree": 3, "disagree": 0}, "on_each_pair's_order": {"agree": 3, "disagree": 0}}, "PBE0-D3(BJ) against ωB97M-V": {"on_each_member's_sign": {"agree": 3, "disagree": 0}, "on_each_pair's_order": {"agree": 3, "disagree": 0}, "mean_difference": -0.0667, "mean_absolute_difference_as_percent_of_the_mean_size": 2.7, "mean_absolute_difference_in_changes_between_members_as_percent_of_their_mean_size": 26.2}, "r²SCAN-D4 against ωB97M-V": {"on_each_member's_sign": {"agree": 3, "disagree": 0}, "on_each_pair's_order": {"agree": 3, "disagree": 0}, "mean_difference": -0.09, "mean_absolute_difference_as_percent_of_the_mean_size": 3.7, "mean_absolute_difference_in_changes_between_members_as_percent_of_their_mean_size": 34.9}, "B2GP-PLYP-D3(BJ) against ωB97M-V": {"on_each_member's_sign": {"agree": 3, "disagree": 0}, "on_each_pair's_order": {"agree": 3, "disagree": 0}, "mean_difference": -0.0933, "mean_absolute_difference_as_percent_of_the_mean_size": 3.0, "mean_absolute_difference_in_changes_between_members_as_percent_of_their_mean_size": 20.3}}}, {"quantity": "the adiabatic ionisation energy, in eV", "methods_and_checks": ["Single points in PySCF, in a triple-zeta basis with diffuse functions (quadruple zeta for CCSD(T)), on ωB97X-D3(BJ) structures, with a shared spin–orbit shift and, unless the value is vertical, zero-point energy. A member may never have been made. Each ion has the lowest form that any start reached. Other isomers weren't searched for, and may lie lower. The check that follows covers only the members that are marked as within it. On 23 measured adiabatic ionisation energies of transition metals' compounds (small oxides, carbonyls, Cp compounds and three monofluorides), ωB97M-V is off by a mean of 0.22 eV (2.9%), which passes the limit of 5% that was set beforehand, as do its trends."], "members": [{"member": "Sc(MeCp)", "ωB97M-V": 5.26, "PBE0-D3(BJ)": 5.36, "r²SCAN-D4": 5.41, "B2GP-PLYP-D3(BJ)": 5.38, "CCSD(T)": 5.44}, {"member": "Sc(MeCp)2", "ωB97M-V": 4.99, "PBE0-D3(BJ)": 4.96, "r²SCAN-D4": 4.98, "B2GP-PLYP-D3(BJ)": 4.83}, {"member": "Sc(MeCp)3", "ωB97M-V": 6.62, "PBE0-D3(BJ)": 6.32, "r²SCAN-D4": 6.23, "B2GP-PLYP-D3(BJ)": 6.41}], "agreement": {"margin": 0.05, "all methods": {"on_each_member's_sign": {"agree": 3, "disagree": 0}, "on_each_pair's_order": {"agree": 3, "disagree": 0}}, "PBE0-D3(BJ) against ωB97M-V": {"on_each_member's_sign": {"agree": 3, "disagree": 0}, "on_each_pair's_order": {"agree": 3, "disagree": 0}, "mean_difference": -0.0767, "mean_absolute_difference_as_percent_of_the_mean_size": 2.5, "mean_absolute_difference_in_changes_between_members_as_percent_of_their_mean_size": 24.5}, "r²SCAN-D4 against ωB97M-V": {"on_each_member's_sign": {"agree": 3, "disagree": 0}, "on_each_pair's_order": {"agree": 3, "disagree": 0}, "mean_difference": -0.0833, "mean_absolute_difference_as_percent_of_the_mean_size": 3.3, "mean_absolute_difference_in_changes_between_members_as_percent_of_their_mean_size": 33.1}, "B2GP-PLYP-D3(BJ) against ωB97M-V": {"on_each_member's_sign": {"agree": 3, "disagree": 0}, "on_each_pair's_order": {"agree": 3, "disagree": 0}, "mean_difference": -0.0833, "mean_absolute_difference_as_percent_of_the_mean_size": 2.9, "mean_absolute_difference_in_changes_between_members_as_percent_of_their_mean_size": 20.2}}}, {"quantity": "the adiabatic electron affinity, in eV", "methods_and_checks": ["Single points in PySCF, in a triple-zeta basis with diffuse functions (quadruple zeta for CCSD(T)), on ωB97X-D3(BJ) structures, with a shared spin–orbit shift and, unless the value is vertical, zero-point energy. A member may never have been made. Each ion has the lowest form that any start reached. Other isomers weren't searched for, and may lie lower. The check that follows covers only the members that are marked as within it. On 36 measured adiabatic electron affinities of transition metals' compounds (mostly oxides and carbonyls, with only two halides), ωB97M-V is off by a mean of 0.20 eV (9.8%), which passes the limit of 12% that was set beforehand, as do its trends."], "members": [{"member": "Sc(MeCp)", "ωB97M-V": 0.67, "PBE0-D3(BJ)": 0.54, "r²SCAN-D4": 0.53, "B2GP-PLYP-D3(BJ)": 0.61, "CCSD(T)": 0.82}, {"member": "Sc(MeCp)2", "note": "The lowest form found of Sc(MeCp)2⁻ doesn't hold its electron in ωB97M-V."}, {"member": "Sc(MeCp)3", "ωB97M-V": 0.57, "PBE0-D3(BJ)": 0.5, "r²SCAN-D4": 0.59, "B2GP-PLYP-D3(BJ)": 0.34}], "agreement": {"margin": 0.05, "all methods": {"on_each_member's_sign": {"agree": 2, "disagree": 0}, "on_each_pair's_order": {"agree": 0, "disagree": 1}}, "PBE0-D3(BJ) against ωB97M-V": {"on_each_member's_sign": {"agree": 2, "disagree": 0}, "on_each_pair's_order": {"agree": 0, "disagree": 0, "too_close_to_tell": 1}, "mean_difference": -0.1, "mean_absolute_difference_as_percent_of_the_mean_size": 16.1, "mean_absolute_difference_in_changes_between_members_as_percent_of_their_mean_size": 60.0}, "r²SCAN-D4 against ωB97M-V": {"on_each_member's_sign": {"agree": 2, "disagree": 0}, "on_each_pair's_order": {"agree": 0, "disagree": 1}, "mean_difference": -0.06, "mean_absolute_difference_as_percent_of_the_mean_size": 12.9, "mean_absolute_difference_in_changes_between_members_as_percent_of_their_mean_size": 160.0}, "B2GP-PLYP-D3(BJ) against ωB97M-V": {"on_each_member's_sign": {"agree": 2, "disagree": 0}, "on_each_pair's_order": {"agree": 1, "disagree": 0}, "mean_difference": -0.145, "mean_absolute_difference_as_percent_of_the_mean_size": 23.4, "mean_absolute_difference_in_changes_between_members_as_percent_of_their_mean_size": 170.0}}}, {"quantity": "the peak of the total cross section for ionisation by electrons, in Å²", "methods_and_checks": ["The binary-encounter-Bethe (BEB) model, on PySCF's Hartree–Fock orbitals with its threshold moved to DFT's ionisation energy, or on G₀W₀'s levels from ωB97X-D3(BJ). Both have core potentials beyond Ne. On 1 measured peak cross section of a transition metal's compound, BEB on Hartree–Fock's levels is off by 0.30 Å² (2.0%), but that is too few to judge."], "members": [{"member": "Sc(MeCp)", "BEB on Hartree–Fock's levels": 18.2, "BEB on G₀W₀'s levels": 20.4}, {"member": "Sc(MeCp)2", "BEB on Hartree–Fock's levels": 31.3, "BEB on G₀W₀'s levels": 35.6}, {"member": "Sc(MeCp)3", "BEB on Hartree–Fock's levels": 43.9, "BEB on G₀W₀'s levels": 50.7}], "agreement": {"BEB on G₀W₀'s levels against BEB on Hartree–Fock's levels": {"on_each_member's_sign": {"agree": 3, "disagree": 0}, "on_each_pair's_order": {"agree": 3, "disagree": 0}, "mean_difference": 4.43, "mean_absolute_difference_as_percent_of_the_mean_size": 14.2, "mean_absolute_difference_in_changes_between_members_as_percent_of_their_mean_size": 17.9}}}, {"quantity": "the mean static electronic polarisability, in Å³", "methods_and_checks": ["ωB97M-V without its VV10 term, in PySCF, with all electrons in x2c-TZVPPall and diffuse functions. The polarisability is the electronic part alone, from the dipole in small static fields. The check that follows covers only the members that are marked as within it. On 16 measured polarisabilities (of hydrides, halides, three metallocenes and OsO4), ωB97M-V is off by a mean of 0.31 Å³ (3.6%), which passes the limit of 6% that was set beforehand, as do its trends."], "members": [{"member": "Sc(MeCp)", "ωB97M-V": 26.1}, {"member": "Sc(MeCp)2", "ωB97M-V": 24.3}, {"member": "Sc(MeCp)3", "ωB97M-V": 33.1}]}]}